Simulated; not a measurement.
{"formula": "Rb3PaU3Se8", "space_group": "R-3m", "property": "band gap", "method": {"name": "HSE06, without phonons or spin–orbit coupling", "program": "dft", "known_error": "We have no test on such magnets, and in our tests on four magnetic dioxides of actinides HSE06 missed the measured gap by 0.3 eV on average."}, "notes": ["HSE06 with spin–orbit coupling isn't set up here for magnets.", "Spin–orbit coupling, which is left out, splits a partly filled f shell, and may change this gap markedly.", "The remaining notes are on the crystal's structure and ground state.", "Few compounds of Pa have been made, so a missing competing phase is likelier than usual.", "A partly filled 5f shell has several states in r²SCAN, and a calculation can end in one that is up to 0.1 eV per atom above the lowest, with another gap and another ranking of the magnetic orders.", "The ground state's moments on protactinium and uranium are the spins alone, without the orbital moments that spin–orbit coupling brings. The real moments on protactinium and uranium, and their order, may be quite different, or they may vanish.", "r²SCAN puts the filled 5f levels of protactinium and uranium too high and the empty ones too low, so the real gap may be much wider than r²SCAN's.", "r²SCAN+rVV10 can choose the wrong magnetic order, or give one to a crystal that really has none."], "caution": "The crystal's structure or ground state is in some doubt; see the notes after the results.", "structure": {"cell": {"a": 8.534, "c": 24.054}, "sites": [["Rb", "9d", 0.5, 0, 0.5], ["Pa", "3a", 0, 0, 0], ["U", "9e", 0.5, 0, 0], ["Se", "6c", 0, 0, 0.2659], ["Se", "18h", 0.1636, 0.8364, 0.0658]], "relaxed_in": "r²SCAN+rVV10", "starting_structure": "a calculated one from the Alexandria database"}, "values": {"band_gap_eV": 0.67, "gap_type": "direct", "valence_top_at": "Γ", "conduction_bottom_at": "Γ", "least_direct_gap_eV": 0.67, "band_gap_with_spin_orbit_eV": null}, "ground_state": {"method": "r²SCAN+rVV10", "program": "dft", "energy_above_hull_meV_per_atom": 10, "band_gap_eV": 0.07, "magnetic_order": "ferromagnetic", "kind_of_order_is_decided_in_this_method": false}, "notes_on_the_results": {"notes": ["Both edges belong to the majority spin.", "The remaining notes are on the crystal's structure and ground state.", "The magnetic order is undecided, since the lowest states are too close to rank with confidence."]}, "run_times": {"this_property": ["HSE06 single point with band energies, 2 runs (15 atoms, 16 k-points, spin-polarised): 13 min (bands at 2 k-points) and 19 min (bands at 3 k-points) on 16 vCPUs (Intel Xeon).", "HSE06 single point with band energies (15 atoms, 16 k-points, bands at 2 k-points, spin-polarised): 2.9 min on 32 vCPUs (Intel Xeon).", "PBEsol+U single point, 2 runs (15 atoms, 9 k-points, spin-polarised): 54 s to 9.1 min each on 4 vCPUs (Intel Xeon).", "PBEsol+U search for the lowest filling of the orbitals (15 atoms, 9 k-points, spin-polarised, light settings): 2.4 min on 4 vCPUs (Intel Xeon).", "Together these used 11 vCPU-hours."]}}